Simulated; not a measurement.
{"material": "8 layers of MoSe₂, stacked as AbA BcB CaC AbA BcB CaC AbA BcB", "series": ["8 layers of MoSe₂: the stacking changes", "MoSe₂ in rhombohedral (ABC) stacking: the number of layers changes"], "method": "Plane-wave PAW DFT in VASP, with static nuclei and a dipole correction, for a free-standing stack. It's relaxed in r²SCAN+rVV10 at 380 eV and 12×12 k-points, and again in each of rev-vdW-DF2, optB86b-vdW and LDA, on that method's own lattice. The lattice is the lone layer's. HSE06-D3(BJ) gives single points on the r²SCAN+rVV10 structures, at 350 eV and 6×6 k-points. Levels are generalised Kohn–Sham ones, on the mesh and the lines of symmetry, or for HSE06 on its mesh and at the main method's edges and valleys. Spin–orbit coupling is left out unless it's named, and starts with spin were tried in r²SCAN+rVV10. Each layer's type of structure is assumed, and it may never have been made in that form. The stacking is chosen, and keeps its threefold symmetry. It needn't be the lowest. The FFT grids are set by hand, so that compared runs share them, and VASP warns wherever one is under its accurate size.", "definitions": "A stacking's letters are its planes' sites from the bottom, with capitals for the anions and a space between layers. Two layers are parallel if the sites run the same way from the first plane of each to its second. The binding energy is against the layers alone on the same lattice, per area of one interface, and a spacing is between the facing planes of atoms. The potential's step is the electrostatic potential in the vacuum above less that below, and so is positive where the dipole points up. An electron's vacuum level is that much higher below than above. The polarisation is the dipole per area, which is ε₀ times the step. The moved electrons are those that cross the middle of a gap as the layers are put together.", "known_errors": ["Against measurements, r²SCAN+rVV10's mean absolute error, as a share of their mean, is 16% for the steps of BN's and four dichalcogenides' parallel stacks of 2 to 6 layers (chiefly Wang et al., arXiv:2108.07659, and Cao et al., arXiv:2407.20303; 14 values, mostly too low; 18% in changes between like cases, with 13 of 16 the right way; mark met); 0.3% for hexagonal layers' lattice constants, against their bulk crystals' (11 values, mostly too high; 2.2% in changes between like cases, with 53 of 53 the right way; mark met); 1.6% for the distances between layers' middles, against their bulk crystals' (13 values, mostly too high; 3.4% in changes between like cases, with 67 of 67 the right way; mark met). The marks are our own, and were set beforehand.", "r²SCAN+rVV10's steps are 10% off measured ones in bilayers and 20% in thicker stacks, for BN and dichalcogenides. It puts MoS₂'s above those of WS₂, MoSe₂ and WSe₂, where the one study of all four puts it lowest.", "The LDA has no long-range dispersion. Its binding energies in an early sample of bilayers differ from r²SCAN+rVV10's by 34% (144 cases, mostly below, and 50% at worst).", "Band edges and gaps weren't checked against measurements. These methods' gaps, HSE06's included, are usually under a free layer's quasiparticle gap."], "layers": [{"layer": "MoSe₂", "structure": "trigonal prismatic (H)", "r²SCAN+rVV10": {"own_lattice_constant_A": 3.302, "strain_percent": 0.0, "size_of_its_own_step_V": 0.0}}], "each_layer_against_the_one_below": ["parallel", "parallel", "parallel", "parallel", "parallel", "parallel", "parallel"], "lattice_constant_A": {"r²SCAN+rVV10": 3.302, "rev-vdW-DF2": 3.294, "optB86b-vdW": 3.291, "LDA": 3.244}, "binding_energy_meV_per_A2": {"r²SCAN+rVV10": 21.81, "LDA": 12.81}, "spacings_from_the_bottom_A": {"r²SCAN+rVV10": [3.252, 3.245, 3.244, 3.243, 3.243, 3.245, 3.254], "rev-vdW-DF2": [3.151, 3.154, 3.155, 3.155, 3.155, 3.153, 3.151], "optB86b-vdW": [3.167, 3.169, 3.17, 3.171, 3.17, 3.169, 3.167], "LDA": [3.041, 3.046, 3.046, 3.046, 3.046, 3.046, 3.042]}, "potential's_step_mV": {"r²SCAN+rVV10": -347.4, "rev-vdW-DF2": -385.4, "optB86b-vdW": -367.1, "LDA": -483.7, "HSE06-D3(BJ)": -335.6}, "methods_agree_on_its_sign": "yes", "polarisation_pC_per_m": {"r²SCAN+rVV10": -3.076, "rev-vdW-DF2": -3.412, "optB86b-vdW": -3.25, "LDA": -4.283, "HSE06-D3(BJ)": -2.971}, "rise_of_the_mean_potential_at_the_atoms_from_each_layer_to_the_next_mV": {"r²SCAN+rVV10": [-40.5, -49.5, -49.9, -50.0, -50.0, -50.0, -55.4], "rev-vdW-DF2": [-43.8, -55.1, -55.0, -54.8, -54.9, -55.1, -63.9], "rev-vdW-DF2 with spin–orbit coupling": [-44.0, -55.1, -55.0, -54.9, -54.9, -55.2, -63.7], "optB86b-vdW": [-42.2, -52.4, -52.4, -52.3, -52.3, -52.5, -60.2], "LDA": [-53.7, -69.0, -68.9, -68.9, -68.9, -69.0, -81.3], "HSE06": [-38.8, -47.8, -48.2, -48.3, -48.3, -48.3, -54.1]}, "electrons_moved_up_across_each_gap_1e12_per_cm2": {"r²SCAN+rVV10": [1.41, 1.51, 1.51, 1.52, 1.52, 1.51, 1.55]}, "gap_eV": {"r²SCAN+rVV10": 0.908, "rev-vdW-DF2": 0.695, "rev-vdW-DF2 with spin–orbit coupling": 0.672, "optB86b-vdW": 0.734, "LDA": 0.546, "HSE06": 1.332}, "valence_and_conduction_edges_against_the_vacuum_above_eV": {"r²SCAN+rVV10": [-5.304, -4.397], "rev-vdW-DF2": [-5.302, -4.608], "rev-vdW-DF2 with spin–orbit coupling": [-5.286, -4.614], "optB86b-vdW": [-5.267, -4.533], "LDA": [-5.273, -4.726], "HSE06": [-5.502, -4.17]}, "their_places": {"r²SCAN+rVV10": ["Γ, with 0%, 0%, 0%, 1%, 8%, 29%, 46% and 17% on the layers from the bottom", "0.56 of the way from Γ to K, with 24%, 39%, 25%, 10%, 2%, 0%, 0% and 0% on the layers from the bottom"], "rev-vdW-DF2 with spin–orbit coupling": ["Γ, with 0%, 0%, 0%, 0%, 5%, 24%, 50% and 20% on the layers from the bottom", "0.56 of the way from Γ to K, with 26%, 39%, 24%, 9%, 2%, 0%, 0% and 0% on the layers from the bottom"], "HSE06": ["Γ, with 0%, 0%, 0%, 1%, 9%, 30%, 44% and 15% on the layers from the bottom", "0.56 of the way from Γ to K, with 22%, 38%, 26%, 11%, 3%, 1%, 0% and 0% on the layers from the bottom"]}, "r²SCAN+rVV10_structure": {"cell_A": [[2.8598, -1.6511, 0.0], [2.8598, 1.6511, 0.0], [0.0, 0.0, 63.0]], "fractional_positions": {"Se": "0.0000 0.0000 0.1087; 0.0000 0.0000 0.1614; 0.3333 0.3333 0.2131; 0.3333 0.3333 0.2658; 0.6667 0.6667 0.3173; 0.6667 0.6667 0.3700; 0.0000 0.0000 0.4215; 0.0000 0.0000 0.4743; 0.3333 0.3333 0.5257; 0.3333 0.3333 0.5785; 0.6667 0.6667 0.6300; 0.6667 0.6667 0.6827; 0.0000 0.0000 0.7342; 0.0000 0.0000 0.7869; 0.3333 0.3333 0.8386; 0.3333 0.3333 0.8913", "Mo": "0.3333 0.3333 0.1351; 0.6667 0.6667 0.2394; 0.0000 0.0000 0.3437; 0.3333 0.3333 0.4479; 0.6667 0.6667 0.5521; 0.0000 0.0000 0.6563; 0.3333 0.3333 0.7606; 0.6667 0.6667 0.8650"}}, "run_times": ["r²SCAN+rVV10 relaxation in VASP, 3 runs (3 atoms): 43 to 192 s each on 8 vCPUs (AMD EPYC).", "r²SCAN+rVV10 relaxation in VASP (24 atoms): 1,819 s on 32 vCPUs (AMD EPYC).", "r²SCAN+rVV10 single point and bands in VASP (24 atoms): 975 s on 32 vCPUs (AMD EPYC).", "rev-vdW-DF2 relaxation in VASP, 2 runs (3 atoms): 89 to 116 s each on 8 vCPUs (AMD EPYC).", "rev-vdW-DF2 relaxation in VASP (24 atoms): 583 s on 32 vCPUs (Intel Xeon).", "rev-vdW-DF2 single point and bands in VASP (24 atoms): 404 s on 32 vCPUs (AMD EPYC).", "rev-vdW-DF2 single point and bands with spin–orbit coupling in VASP (24 atoms): 2,173 s on 32 vCPUs (AMD EPYC).", "optB86b-vdW relaxation in VASP, 2 runs (3 atoms): 77 to 119 s each on 8 vCPUs (AMD EPYC).", "optB86b-vdW relaxation in VASP (24 atoms): 666 s on 32 vCPUs (AMD EPYC).", "optB86b-vdW single point and bands in VASP (24 atoms): 359 s on 32 vCPUs (AMD EPYC).", "LDA relaxation in VASP, 2 runs (3 atoms): 33 to 73 s each on 8 vCPUs (AMD EPYC).", "LDA relaxation in VASP (24 atoms): 841 s on 32 vCPUs (AMD EPYC).", "LDA single point and bands in VASP (24 atoms): 300 s on 32 vCPUs (AMD EPYC).", "r²SCAN+rVV10 single points with spin in VASP (24 atoms): 3,231 s on 32 vCPUs (AMD EPYC).", "r²SCAN+rVV10 single points of the layers, together and alone, in VASP (24 atoms): 720 s on 32 vCPUs (Intel Xeon).", "HSE06-D3(BJ) single point in VASP (24 atoms): 3,905 s on 32 vCPUs (Intel Xeon)."]}